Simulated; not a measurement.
{"formula": "Zr5Si3Bi", "space_group": "P6_3/mcm", "property": "relaxed structure and formation energy", "method": {"name": "r²SCAN", "program": "dft", "known_error": "On alloys and other crystals with few anions or none in our tests, it missed measured formation enthalpies by 0.05 eV per atom and volumes by 1.5% on average. Its competing phases and elements may have used any of our builds. Put on one zero, their energies agreed within 0.13 meV per atom in nine of ten, but about one magnetic run in fifty ended in another state."}, "notes": ["The values with spin–orbit coupling rest on a further run, with no atom moved. All the others leave it out.", "The hull is built from a list of measured and predicted phases of these elements, in the same method. Most of those were relaxed by a learned potential and then loosely by DFT, which in a few left the potential's cell as it was.", "In our tests the cohesive energies of 22 transition metals missed by 0.4 eV per atom on average, and a compound carries its elements' errors in proportion.", "Without spin–orbit coupling, which lowers free atoms of Tl, Pb, Bi and Po, the cohesive energy is too high.", "The states at the Fermi level are averaged over about 0.1 eV.", "A label such as Zr1 counts that element's sites, in the structure's order.", "The formation energy is relative to ω-Zr (lower in r²SCAN than its usual form), diamond Si and rhombohedral Bi.", "Our list of phases has no other structure of this formula, so none was compared."], "caution": "Some of these results are doubtful; see the notes after them.", "structure": {"cell": {"a": 8.42, "c": 5.848}, "sites": [["Zr", "4d", "1/3", "2/3", 0], ["Zr", "6g", 0.2949, 0, 0.25], ["Si", "6g", 0.6132, 0, 0.25], ["Bi", "2b", 0, 0, 0]], "relaxed_in": "r²SCAN", "before_relaxation": {"source": "a guess, made by putting other elements into a known structure and scaling its cell", "space_group": "P6_3/mcm", "cell": {"a": 8.238, "c": 5.839}, "sites": [["Zr", "4d", "1/3", "2/3", 0], ["Zr", "6g", 0.2336, 0, 0.25], ["Si", "6g", 0.5946, 0, 0.25], ["Bi", "2b", 0, 0, 0]]}}, "values": {"formation_energy_eV_per_atom": -0.598, "energy_above_hull_meV_per_atom": 254, "cohesive_energy_eV_per_atom": 5.57, "band_gap_eV": 0.0, "states_at_fermi_level_per_eV_per_atom": 0.38, "unenhanced_sommerfeld_coefficient_mJ_per_K2_per_mol_of_atoms": 0.9, "density_g_per_cm3": 6.93, "volume_Å3_per_atom": 19.95, "magnetic_order": "none", "formation_energy_with_spin_orbit_eV_per_atom": -0.597, "band_gap_with_spin_orbit_eV": 0.0, "states_at_fermi_level_with_spin_orbit_per_eV_per_atom": 0.37, "dimensions_of_bonding": 3, "is_polar": false, "nearest_neighbours_Å": {"Zr–Si": 2.68, "Zr–Bi": 2.88, "Zr–Zr": 2.92}, "neighbours": {"Zr1": "8 Zr (2 at 2.92 and 6 at 3.32 Å) and 6 Si at 2.99 Å", "Zr2": "5 Si (1 at 2.68, 2 at 2.95 and 2 at 3.02 Å), 2 Bi at 2.88 Å and 4 Zr at 3.32 Å", "Si": "9 Zr at 2.68 to 3.02 Å", "Bi": "6 Zr at 2.88 Å and 2 Bi at 2.92 Å"}, "shortest_distances_of_other_pairs_Å": {"Si–Si": 3.49, "Si–Bi": 3.57}, "lowest_mixture_of_other_formulas": [{"formula": "Zr5Si2Bi2", "space_group": "Cmce", "share_of_atoms": 0.5, "formation_energy_eV_per_atom": -0.753, "structure_is_from": "Alexandria"}, {"formula": "Zr3Si2", "space_group": "P4/mbm", "share_of_atoms": 0.278, "formation_energy_eV_per_atom": -0.928, "structure_is_from": "the Materials Project"}, {"formula": "ZrSi", "space_group": "Cmcm", "share_of_atoms": 0.222, "formation_energy_eV_per_atom": -0.98, "structure_is_from": "the Materials Project"}], "energy_above_that_mixture_meV_per_atom": 254}, "notes_on_the_results": {"notes": ["DFT reaches this structure both by itself and after a learned potential has taken the relaxation's first steps. No distortion of lower symmetry was looked for, except any that an order of spins or orbitals brings, so the crystal may be unstable against one.", "The crystal's relaxation moved far from the starting structure.", "No lower state came from starting with parallel or opposed spins."]}, "run_times": {"relaxation_and_ground_state": ["The learned potential PET-MAD, first guess at the structure, which DFT may not use (18 atoms): 17 s on 4 vCPUs (AMD EPYC).", "r²SCAN single point, 4 runs (18 atoms): from 13 s (150 k-points, light settings) to 22 s (36 k-points, spin-polarised) on 4 vCPUs (AMD EPYC), summing to 74 s.", "r²SCAN single point, 9 runs: from 7 s (18 atoms, 150 k-points, spin-polarised, light settings) to 45 s (36 atoms, 108 k-points, spin-polarised, light settings) on 16 vCPUs (AMD EPYC), summing to 2.5 min.", "r²SCAN relaxation, 2 runs (18 atoms): 6 s (80 k-points, 6 steps) and 10 s (175 k-points, 5 steps) on 16 vCPUs (AMD EPYC).", "r²SCAN single point with band energies (18 atoms, 175 k-points, bands at 78 k-points): 19 s on 16 vCPUs (AMD EPYC).", "r²SCAN single point with density of states (18 atoms, 80 k-points, 640-point k-mesh for the density of states): 10 s on 16 vCPUs (AMD EPYC).", "r²SCAN+SOC single point with density of states (18 atoms, 80 k-points, 640-point k-mesh for the density of states): 36 s on 16 vCPUs (AMD EPYC).", "Together these used 67 vCPU-minutes."]}}